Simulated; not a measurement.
{"formula": "Ba4GaI2Br", "space_group": "P2/m", "property": "orbital make-up of the electronic states", "method": {"name": "r²SCAN+rVV10, with Löwdin's projections of the states", "program": "our DFT code", "known_error": "In our tests on 61 crystals, our DFT code and VASP agreed within 0.05 eV on a centre and 1 point on a share nine times in ten, but another choice of orbitals often changes a share by 10 to 60% of itself, and typically moves a centre by 0.1 eV, or by 0.3 for an early metal's d and 0.7 for a metal's p."}, "notes": ["Our DFT code projects the states on free atoms' orbitals, made orthogonal by Löwdin's method, and our own script averages over energy, so counts and shares are approximate.", "A shell's centre is the mean energy of the middle 80% of its filled states, over all its element's atoms, and its marks are the means around their 10% and 90% points. Its count includes its share of the bonds, so a formally empty shell has one too.", "Energies are from the Fermi level, and states are counted down to −17 eV. A shell may have gaps between its marks, so its centre is a mean and needn't be a level. Weight in a distant band can pull a mark far out, and the centre too.", "Densities of states are of both spins, and are converged to about 5%, except beside narrow peaks and in dips. Those at the Fermi level are averaged over about 0.1 eV, so beside a steep edge they take in its tail.", "The rest of the states lies in shells that aren't named, such as most elements' outer s, or in no orbital, as between the atoms. Most metals' empty p shells aren't projected on, so their neighbours' counts and shares take in part of that weight.", "The empty d shell of Ba is projected on for the shares, and not for the counts.", "The d shell of Ba is wide enough to take in part of the neighbours' states, so its weight at the Fermi level can be too high.", "These states are calculated without spin–orbit coupling, which would split Ba 5p, Br 4p and I 5p."], "structure": {"cell": {"a": 8.4, "b": 4.686, "c": 8.786, "beta": 107.71}, "sites": [["Ba", "2m", 0.2463, 0, 0.7764], ["Ba", "2n", 0.2336, 0.5, 0.2241], ["Ga", "1a", 0, 0, 0], ["I", "1f", 0, 0.5, 0.5], ["I", "1g", 0.5, 0, 0.5], ["Br", "1e", 0.5, 0.5, 0]], "relaxed_in": "r²SCAN+rVV10", "starting_structure": "a calculated one from the Alexandria database"}, "values": {"filled_shells": {"Ba 5p": {"electrons_per_atom": 6.0, "centre_eV": -14.66, "lower_mark_eV": -15.1, "upper_mark_eV": -14.2}, "Ga 4s": {"electrons_per_atom": 1.7, "centre_eV": -5.21, "lower_mark_eV": -5.9, "upper_mark_eV": -4.8}, "Ga 4p": {"electrons_per_atom": 3.6, "centre_eV": -0.54, "lower_mark_eV": -2.9, "upper_mark_eV": -0.2}, "I 5p": {"electrons_per_atom": 5.7, "centre_eV": -5.22, "lower_mark_eV": -5.7, "upper_mark_eV": -4.8}, "Br 4p": {"electrons_per_atom": 5.8, "centre_eV": -6.04, "lower_mark_eV": -6.2, "upper_mark_eV": -5.6}}, "states_at_the_fermi_level_per_eV_per_atom": 0.37, "mean_states_per_eV_per_atom_in_ranges_from_the_fermi_level": {"−1.5 to 0 eV": 0.5, "−0.3 to 0 eV": 0.51, "0 to 0.3 eV": 0.37, "0 to 1.5 eV": 0.66}, "shares_at_the_fermi_level_percent": {"Ba 5d": 68, "Ga 4p": 23, "I 5p": 2, "the rest": 7}, "states_at_the_fermi_level_per_eV_per_atom_of_its_element": {"Ba 5d": 0.51, "Ga 4s": 0.003, "Ga 4p": 0.69, "I 5p": 0.023, "Br 4p": 0.015}}, "ground_state": {"method": "r²SCAN+rVV10", "program": "our DFT code", "energy_above_hull_meV_per_atom": 17, "magnetic_order": "none"}, "notes_on_the_results": {"notes": ["Within 1.5 eV of the Fermi level the density of states, per eV and atom and averaged over about 0.1 eV, is highest (1.26) at −0.50 eV. It stays above half of that from −0.78 to −0.23 eV. Unaveraged, it is under 0.002, as in a gap or a very light band, from about −4.63 to −1.08 eV."]}, "run_times": {"this_property": ["Our DFT code, r²SCAN+rVV10 single point with density of states, 2 runs (8 atoms, 200 k-points, 896-point k-mesh for the density of states): 52 to 67 s each on 16 vCPUs (Intel Xeon).", "Of these, the runs added for the analysis of the shells (methods run: r²SCAN+rVV10) used 14 vCPU-minutes.", "Of these, the runs added for the analysis of the Fermi level (methods run: r²SCAN+rVV10) used 18 vCPU-minutes.", "A calculation may also rest on runs that weren't added for it."]}}